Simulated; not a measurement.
{"formula": "K2TaBr6", "space_group": "P2_1/c", "property": "electric field gradients and quadrupole couplings", "method": {"name": "r²SCAN+rVV10", "program": "dft", "known_error": "In our tests on 74 crystals, none a known magnet or with a U, 83 quadrupole couplings lay typically 10% from the measured ones, but small ones can be far off, and in four salts with nearly degenerate d orbitals Fe's Mössbauer splittings were mostly 1.6 to 3 times too large."}, "notes": ["The gradients are for atoms at rest. Vzz is the tensor's principal value of largest size. A coupling is the size of eQVzz/h, for the isotope's tabulated quadrupole moment Q (Stone, IAEA, INDC(NDS)-0833, 2021). A site's number counts its element's sites in the structure's order.", "Spin–orbit coupling is left out, which can move the gradients at and beside Ta. In our tests it moved some heavy elements' by next to nothing, and Bi's in Bi₂Se₃ by over half.", "The gradients are those of the magnetic state, whose order, uneven filling of the orbitals or slight distortion can give a site a gradient or an asymmetry that the structure's symmetry forbids. Where it makes a site's atoms differ, the largest is given. An NQR line leaves out the hyperfine field of that order, which would split it.", "The remaining notes are on the crystal's structure and ground state.", "Without a U, the gap in r²SCAN+rVV10 of a compound with moments on an open d shell can be several times too narrow.", "The magnetic orders were compared without spin–orbit coupling, which is strong on Ta, and can change which is lowest.", "r²SCAN+rVV10 can choose the wrong magnetic order, or give one to a crystal that really has none."], "caution": "Some of these results are doubtful; see the notes after them.", "values": {"sites": {"K": {"Vzz_1e21_V_per_m2": 0.55, "asymmetry": 0.62, "isotope": "39K", "quadrupole_coupling_size_MHz": 0.802, "highest_NQR_line_MHz": 0.426}, "Ta": {"Vzz_1e21_V_per_m2": 22.6, "asymmetry": 0.82, "isotope": "181Ta", "quadrupole_coupling_size_MHz": 1732, "highest_NQR_line_MHz": 345}, "Br1": {"Vzz_1e21_V_per_m2": 16.8, "asymmetry": 0.26, "Vzz_axis": "towards a neighbouring Ta", "isotope": "79Br", "quadrupole_coupling_size_MHz": 125, "highest_NQR_line_MHz": 63.4}, "Br2": {"Vzz_1e21_V_per_m2": 18.7, "asymmetry": 0.23, "Vzz_axis": "towards a neighbouring Ta", "isotope": "79Br", "quadrupole_coupling_size_MHz": 140, "highest_NQR_line_MHz": 70.4}, "Br3": {"Vzz_1e21_V_per_m2": 17.8, "asymmetry": 0.3, "Vzz_axis": "towards a neighbouring Ta", "isotope": "79Br", "quadrupole_coupling_size_MHz": 133, "highest_NQR_line_MHz": 67.5}}}, "structure": {"cell": {"a": 7.334, "b": 7.514, "c": 12.554, "beta": 125.78}, "sites": [["K", "4e", 0.2659, 0.0649, 0.749], ["Ta", "2a", 0, 0, 0], ["Br", "4e", 0.1791, -0.0002, 0.2461], ["Br", "4e", 0.2301, 0.7184, 0.0323], ["Br", "4e", 0.3194, 0.1967, 0.0357]], "relaxed_in": "r²SCAN+rVV10", "starting_structure": "a calculated one from the Open Quantum Materials Database"}, "ground_state": {"method": "r²SCAN+rVV10", "program": "dft", "energy_above_hull_meV_per_atom": 2, "magnetic_order": "ferromagnetic"}, "notes_on_the_results": {"notes": ["By Löwdin's projections, Br1's p orbital along the axis of Vzz holds 1.69 electrons, and the two across it 1.87 each on average; Br2's p orbital along the axis of Vzz holds 1.70 electrons, and the two across it 1.89 each on average; Br3's p orbital along the axis of Vzz holds 1.70 electrons, and the two across it 1.88 each on average. These counts move charge from anions to cations, so they compare only between sites with like neighbours, and to about 0.03 electron. In our tests an imbalance of under 0.2 electron followed the gradient poorly.", "Where the asymmetry is near 1, Vzz's sign and axis say little."]}, "run_times": {"this_property": ["r²SCAN+rVV10 single point with electric field gradients (18 atoms, 128 k-points, spin-polarised): 84 s on 16 vCPUs (AMD EPYC).", "r²SCAN+rVV10 single point (18 atoms, 128 k-points, spin-polarised): 1.8 min on 16 vCPUs (AMD EPYC).", "Together these used 51 vCPU-minutes."]}}